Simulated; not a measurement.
{"formula": "Cu3PS4", "space_group": "I-42m", "property": "spin–orbit splittings at the band edges", "method": {"name": "r²SCAN with spin–orbit coupling", "program": "dft", "known_error": "In our tests on 11 semiconductors with no atom heavier than tellurium, r²SCAN's split-off energies were typically 5% under the measured ones (in Carrier and Wei, arXiv:cond-mat/0403409), while its gaps are usually too narrow, and its spin splittings have had only one test against measurement (Sakano et al., arXiv:1205.3005)."}, "notes": ["The bands, and so the gap, were made self-consistent with spin–orbit coupling, with no atom moved.", "Coordinates of k are in the reciprocal axes of the conventional cell.", "The remaining notes are on the crystal's structure and ground state.", "r²SCAN puts Cu's and Ag's filled d levels too high, so such a compound's gap is typically 0.6 to 1.1 eV too narrow, and can close."], "values": {"r²SCAN_gap_without_the_coupling_eV": 1.26, "r²SCAN_gap_with_the_coupling_eV": 1.23, "valence_top_at": "Γ", "conduction_bottom_at": "zone-boundary point k = (0.5, 0.5, 0)", "valence_spin_splitting_meV": 0, "valence_spin_splitting_coefficient_α_eV_Å": "under 0.05", "conduction_spin_splitting_meV": 0, "conduction_spin_splitting_coefficient_α_eV_Å": "under 0.05"}, "structure": {"cell": {"a": 5.188, "c": 10.201}, "sites": [["Cu", "2a", 0, 0, 0], ["Cu", "4d", 0, 0.5, 0.25], ["P", "2b", 0, 0, 0.5], ["S", "8i", 0.232, 0.232, 0.3805]], "relaxed_in": "r²SCAN", "starting_structure": "a calculated one from the Open Quantum Materials Database"}, "ground_state": {"method": "r²SCAN", "program": "dft", "energy_above_hull_meV_per_atom": 6, "magnetic_order": "none"}, "notes_on_the_results": {"notes": ["Without the coupling, the valence edge at Γ has three levels within 176 meV. With it, the second pair of levels there lies 37 meV lower than the first, and the third 197 meV lower. The closest fit to one threefold level has a split-off energy of 50 meV. That doesn't count as a value, since unrelated levels can fit an energy so far under their spread by chance.", "Without the coupling, the conduction edge isn't a threefold level that lies clear of the other bands, so it gets no split-off energy.", "Spins at the valence edge: the band's two branches lie within 1 meV of each other. Near Γ they have no splitting that is linear in k, or one with a coefficient under 0.05 eV Å.", "Spins at the conduction edge: the band's two branches lie within 1 meV of each other. Near the zone-boundary point k = (0.5, 0.5, 0) they have no splitting that is linear in k, or one with a coefficient under 0.05 eV Å.", "The remaining notes are on the crystal's structure and ground state.", "The crystal lies 6 meV per atom above another structure of this formula, a measured one (COD 8104123) in space group Pmn2_1."]}, "run_times": {"this_property": ["r²SCAN+SOC single point with band energies (8 atoms, 75 k-points, with a search for the band edges over many further k-points): 11 s on 16 vCPUs (AMD EPYC)."]}}